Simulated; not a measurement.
{"title": "The binding of C–S pairs in Ru", "host": {"structure": "hexagonal close-packed", "space_group": "P6_3/mmc (194)", "sites_in_the_supercell": 96, "its_shortest_side_Å": 10.8}, "method": "Plane-wave PAW DFT in VASP 6.6.1, at 0 K and with no zero-point energy, in one periodic supercell of the ideal crystal. The learned potential PET-MAD proposed starts, and r²SCAN relaxed them. PBEsol and RPBE are single points on those structures, scaled to each one's own volume, and might themselves prefer others. All three share r²SCAN's corrections for a denser k-mesh and for elastic images. Relaxations were at a fixed lattice, at 420 eV on a 3×3×2 shifted mesh. The pairs' began shaken, and any symmetry that they nearly ended with was then made exact. The guests' values are from final single points at 500 eV, on a 4×4×4 shifted mesh, with Gaussian smearing of 0.2 eV extrapolated to none. The denser mesh is 6×6×6 shifted, with r²SCAN's density held, so VASP warns of its stress and forces, which aren't used. The ratios of the host's axes are r²SCAN's in our DFT code, another code. The potential relaxed 41 placings of the pair, and r²SCAN 5 of those: the nearest few, and the potential's lowest. So a lower form, or a bound one further apart, can have been missed. Sites are compared without the correction for images, with a replaced atom going to the bulk. No run with a guest had spin.", "definitions": "A binding energy is the total energy of the two lone guests' cells, less that of the pair's cell and the perfect one, so it's positive where they attract. It's corrected for each cell's elastic energy with its periodic images, by point dipoles in an anisotropic continuum, from r²SCAN's stresses and stiffness in all three methods. Each guest is on the site that r²SCAN found lowest for it alone, of those listed as tried, and may shift in a pair. Only the lowest place of each sort is given, and another, such as a second kind of void, can lie within 0.03 eV. The host lacks only the atoms that the guests replace. No further vacancy, antisite or third guest takes part, and nothing precipitates, though any of those may lie far lower. Spins are collinear, with no spin–orbit coupling. A relaxation volume is that by which the free crystal would swell, and a moment is that in the atom's own sphere. A guest's neighbours are the host's atoms up to 0.35 Å beyond its nearest. A lone guest's offset of under 0.1 Å from its site may only be left from a shaken start.", "lab_check": "Pairs of a substitutional and an interstitial guest missed our mark against measurements. For O with Ti, V and Ta in Nb, r²SCAN binds too weakly by 0.19, 0.14 and 0.24 eV (27, 25 and 80%), so its mean error is 37% of their mean binding, where the mark was 30%. The signs and the order are right. Those measurements (Lauf and Altstetter, Acta Metall. 27, 1979) rest on a model of trapping in alloys of a few per cent. No other host, and no interstitial but O, was checked.", "known_errors": "The cell's size is probably the largest error. Going from 108 to 256 atoms moved r²SCAN's binding energy of the closest pair by 0.004 eV (2%) for Al–Al in Cu and 0.005 (10%) for Cu–Cu in Al, but by 0.08 (48%) for Ti–O in Al, whose greatest fell by 0.06 (60%). So one of under about 0.1 eV may be the cell's, even where the methods agree. Relaxing at the coarser settings can leave 0.02 eV, which is 20% of a weak binding of 0.1 eV. In five cases, denser meshes moved r²SCAN's by up to 0.024 eV (at most 14% of a case's largest), and the other two methods', with the shared correction, by up to 0.04 (at most 42%). In two, a higher cutoff with harder datasets moved them by up to 0.008 eV (5%). Those tests moved a lone guest's relaxation volume by up to 1.3 Å³ (20%). A harder search with the same potential, from another seed, found no lower pair in 6 of 6 cases. All these tests were in Al or Cu, but for one of the self-consistent mesh in Mo. Halving the smearing moves a binding energy by 0.005 eV on average (5% of a weak one), and by up to 0.025. No second code has repeated these values.", "host's_volume_per_atom_Å³": {"r²SCAN": 13.56, "PBEsol": 13.33, "RPBE": 13.97}, "lone_guests_in_r²SCAN": {"C": {"site": "between the sites", "other_sites_tried_eV_above_it": {"off-centre in a vacancy of Ru": 1.87}, "neighbours_Å": "6 Ru at 2.00", "Bader_charge": -0.84, "relaxation_volume_Å³": 8.0, "principal_elastic_dipoles_eV": [16.3, 16.3, 17.9]}, "S": {"site": "in place of Ru", "other_sites_tried_eV_above_it": {"between the sites": 2.09}, "neighbours_Å": "2 Ru at 2.36, 4 Ru at 2.54", "off_its_site_Å": 0.48, "Bader_charge": -0.54, "relaxation_volume_Å³": 1.4, "principal_elastic_dipoles_eV": [1.6, 1.9, 5.2]}}, "pairs": [{"distance_Å": 1.77, "binding_energy_eV": {"r²SCAN": 0.586, "PBEsol": 0.645, "RPBE": 0.46}, "of_which_the_corrections_eV": {"for_images": -0.013, "to_the_densest_mesh": -0.05}, "r²SCAN": {"shared_neighbours": 0, "change_in_relaxation_volume_Å³": -3.2, "host's_largest_move_Å": 0.18, "C": {"neighbours_Å": "2 Ru at 2.04, 2 Ru at 2.10", "Bader_charge": -0.66}, "S": {"neighbours_Å": "1 Ru at 2.21, 2 Ru at 2.39, 2 Ru at 2.46", "off_its_site_Å": 0.62, "Bader_charge": -0.28}}}, {"distance_Å": 2.45, "binding_energy_eV": {"r²SCAN": 0.51, "PBEsol": 0.484, "RPBE": 0.462}, "of_which_the_corrections_eV": {"for_images": 0.005, "to_the_densest_mesh": -0.026}, "r²SCAN": {"shared_neighbours": 0, "change_in_relaxation_volume_Å³": -0.3, "host's_largest_move_Å": 0.19, "C": {"neighbours_Å": "1 Ru at 1.98, 3 Ru at 1.99, 1 Ru at 2.04", "Bader_charge": -0.75}, "S": {"neighbours_Å": "1 Ru at 2.19, 1 Ru at 2.41, 1 Ru at 2.42, 1 Ru at 2.44, 1 Ru at 2.46", "off_its_site_Å": 0.65, "Bader_charge": -0.46}}}, {"distance_Å": 3.68, "binding_energy_eV": {"r²SCAN": 0.224, "PBEsol": 0.191, "RPBE": 0.216}, "of_which_the_corrections_eV": {"for_images": 0.011, "to_the_densest_mesh": -0.014}, "r²SCAN": {"shared_neighbours": 0, "change_in_relaxation_volume_Å³": 0.4, "host's_largest_move_Å": 0.13, "C": {"neighbours_Å": "1 Ru at 1.98, 2 Ru at 1.99, 2 Ru at 2.01, 1 Ru at 2.02", "Bader_charge": -0.85}, "S": {"neighbours_Å": "2 Ru at 2.30, 1 Ru at 2.50, 2 Ru at 2.53", "off_its_site_Å": 0.51, "Bader_charge": -0.52}}}, {"distance_Å": 4.73, "binding_energy_eV": {"r²SCAN": 0.203, "PBEsol": 0.184, "RPBE": 0.175}, "of_which_the_corrections_eV": {"for_images": 0.006, "to_the_densest_mesh": -0.024}, "r²SCAN": {"shared_neighbours": 0, "change_in_relaxation_volume_Å³": -0.5, "host's_largest_move_Å": 0.25, "C": {"neighbours_Å": "1 Ru at 1.92, 4 Ru at 2.00, 1 Ru at 2.15", "Bader_charge": -0.81}, "S": {"neighbours_Å": "4 Ru at 2.39", "off_its_site_Å": 0.48, "Bader_charge": -0.54}}}], "greatest_binding_energy_of_these_eV": {"r²SCAN": 0.586, "PBEsol": 0.645, "RPBE": 0.462}, "the_methods'_agreement": {"the_closest_form": "attracts in r²SCAN, PBEsol and RPBE", "each_method's_lowest_form": "attracts in r²SCAN, PBEsol and RPBE", "methods_that_prefer_another_form_than_r²SCAN's_by_over_0.02_eV": "none"}, "pairing_constant": {"about": "The number of pairs over the product of the lone guests' numbers, all three counted per host atom, in a dilute solution at equilibrium. It's summed over the listed forms that bind, each by its number of orientations, and has no vibrational or magnetic entropy, so it's good only to an order of magnitude at best. It's less sure where a lone guest rattles on its site, as F does in Cu, whose 24 orientations could as well count as one. The guests may not move fast enough to reach it.", "log10_at_100_°C": {"r²SCAN": 8.3, "PBEsol": 9.0, "RPBE": 6.8}, "log10_at_400_°C": {"r²SCAN": 4.8, "PBEsol": 5.2, "RPBE": 4.1}}, "atoms_near_r²SCAN's_lowest_pair_Å": "C 0.00 0.00 0.00; S 0.00 -1.30 -1.20; Ru 1.39 -0.15 1.48; Ru -1.39 -0.15 1.48; Ru 1.38 1.43 -0.67; Ru -1.38 1.43 -0.67; Ru 0.00 -2.64 -2.96; Ru 1.38 -0.18 -2.81; Ru -1.38 -0.18 -2.81; Ru -1.36 -3.29 -0.68; Ru 1.36 -3.29 -0.68; Ru 0.00 2.20 1.47; Ru 2.78 -0.97 -0.68; Ru -2.78 -0.97 -0.68; Ru 0.00 -2.53 1.51", "doubts": ["Some of these results are doubtful; see the notes after them."], "notes_on_the_results": {"doubts": ["r²SCAN's binding energy is still +0.20 eV in the farthest form, so further shells, and the guests' periodic images, may matter too."]}, "run_times": ["a reference's energy against its size, by r²SCAN in VASP (2 atoms): 155 s on 32 vCPUs (AMD EPYC).", "a reference's energy against its size, by PBEsol in VASP (2 atoms): 89 s on 32 vCPUs (AMD EPYC).", "a reference's energy against its size, by RPBE in VASP (2 atoms): 108 s on 32 vCPUs (AMD EPYC).", "a relaxation by r²SCAN at the quick settings, in VASP, 15 runs (96 to 97 atoms): 1,445 to 12,865 s each on 32 vCPUs (AMD EPYC, Intel Xeon).", "the strained host, for its stiffness, by r²SCAN in VASP, 6 runs (2 atoms): 556 to 1,048 s each on 32 vCPUs (AMD EPYC).", "tests of the perfect cell for a distortion and a moment, by r²SCAN in VASP (96 atoms): 9,716 s on 32 vCPUs (AMD EPYC).", "a single point by r²SCAN at the final settings, and on a denser mesh with its density held, in VASP, 9 runs (96 to 97 atoms): 3,997 to 18,472 s each on 32 vCPUs (AMD EPYC, Intel Xeon).", "a search with the learned potential PET-MAD, 9 runs: 32 to 248 s each on 8 vCPUs (AMD EPYC, Intel Xeon).", "a single point by PBEsol at the final settings, in VASP, 7 runs (96 to 97 atoms): 826 to 5,245 s each on 32 vCPUs (AMD EPYC).", "a single point by RPBE at the final settings, in VASP, 7 runs (96 to 97 atoms): 623 to 5,156 s each on 32 vCPUs (AMD EPYC, Intel Xeon)."]}